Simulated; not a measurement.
{"material": "amorphous Ge₇₃Si₁₁Zn₁₀Ti₆ oxide", "family": "optical oxide films and glasses", "design": {"base": "Ge", "second": "Ti", "second_percent": 6, "third": "Si", "third_percent": 11, "fourth": "Zn", "fourth_percent": 10}, "nominal_atomic_percent": {"Ge": 25.17, "O": 65.52, "Si": 3.79, "Ti": 2.07, "Zn": 3.45}, "method": "One cell of this glass, which learned potentials quenched from the melt and DFT then relaxed. One cell's values scatter about the glass's. Springs kept the hot anions from pairing. So fast a quench leaves more disorder than a real glass has, and the composition may really crystallise or unmix. VASP then calculated the cells in r²SCAN+rVV10 at one k-point, without spin. A cell counts as relaxed if no force is over 0.15 eV/Å. A learned potential proposes how the ions follow a strain or a field, and directions in which it slides are pinned. That can leave one cell's modulus a fifth too high. The moduli are Voigt's averages, an upper bound. Neighbours are counted within 1.32 times the cation's usual distance to its three nearest anions, and their means are over the cations. The mean bond length averages each kind of bond's median. The formation energy is from the elements' crystals and molecules, whose runs had their own cutoff and k-meshes, with no correction. The electrons' responses are plain r²SCAN's. The spectrum is of independent electrons on a finer mesh, with the empty bands raised by HSE06's shift. Tauc's line is fitted where α is 30,000 to 200,000 per cm, and no gap is given where it ends well below the cells' lowest transitions. The index is at 633 nm, from ε∞ in a finite field, with that spectrum's dispersion.", "check_against_measurements": {"summary": "Against measurements on dense films and bulk glasses of oxides and oxynitrides, this method's mean error, and its root-mean-square error in a change, were: density 1% low and 5% (45 cases); Young's modulus 18% low and 21% (29 cases); index 1% high and 3% (34 cases); dielectric constant κ 3% low and 37% (76 cases); Tauc gap 13% low and 23% (31 cases, and 1 with no value). Over amorphous materials of all sorts, they were 1% high and 2% for 50 bond lengths, and 1% high and 13% for 53 coordination numbers. No formation energy or thermal conductivity was compared.", "properties": {"density": {"bar": "met", "least_change_taken_as_resolved": "12%"}, "Young's modulus": {"bar": "missed, with an error in a change of 21% (23% among films), against a bar of 11% and 64% for predicting no change", "least_change_taken_as_resolved": "26%"}, "refractive index": {"bar": "missed, with an error in a change of 4.1% among films, against a bar of 3.5% and 19% for predicting no change", "least_change_taken_as_resolved": "7%"}, "dielectric constant κ": {"bar": "missed, with an error in a change of 37% (45% among films), against a bar of 15% and 90% for predicting no change", "least_change_taken_as_resolved": "57%"}, "Tauc gap": {"bar": "missed, with an error in a change of 23%, against a bar of 9% and 39% for predicting no change", "least_change_taken_as_resolved": "26%"}, "mean bond length": {"bar": "missed, with an error in a change of 2.7% among films, against a bar of 2% and 22% for predicting no change", "least_change_taken_as_resolved": "4%"}, "mean coordination number": {"bar": "missed, with an error in a change of 13% (15% among films), against a bar of 10% and 69% for predicting no change", "least_change_taken_as_resolved": "17%"}}}, "atoms_in_the_cell": {"Ge": 25, "O": 66, "Si": 4, "Ti": 2, "Zn": 4}, "density_g_per_cm3": 3.818, "youngs_modulus_gpa": 51.11, "mean_coordination": 4.143, "mean_bond_length_angstrom": 1.773, "formation_energy_ev_per_atom": -1.937, "static_dielectric_constant": 7.351, "refractive_index": 1.704, "tauc_gap_ev": 4.78, "bulk_modulus_gpa": 38.543, "shear_modulus_gpa": 19.981, "electronic_dielectric_constant": 2.835, "hse06_gap_between_levels_at_gamma_ev": 4.003, "failures": [], "structure_from_the_learned_potential": {"cubic_cell_side_angstrom": 11.408, "positions_angstrom": {"Ge": [[3.411, 7.726, 4.947], [3.194, 9.208, 0.266], [2.92, 3.716, 11.252], [5.803, 8.452, 10.227], [6.736, 5.279, 2.914], [9.155, 10.622, 6.817], [2.343, 1.446, 3.889], [7.398, 3.532, 0.49], [9.553, 5.121, 6.677], [5.242, 5.362, 10.038], [8.143, 7.143, 5.078], [1.957, 0.892, 0.721], [6.404, 0.341, 5.595], [4.871, 2.983, 1.999], [10.495, 11.31, 0.037], [7.076, 6.823, 7.976], [4.622, 2.924, 4.833], [2.189, 10.336, 5.637], [7.846, 10.49, 9.749], [5.705, 1.164, 8.422], [0.759, 6.827, 3.566], [10.034, 6.287, 9.489], [7.044, 9.704, 3.432], [0.658, 0.272, 7.986], [0.417, 8.96, 10.133]], "O": [[3.349, 1.746, 5.407], [8.404, 6.85, 9.179], [8.031, 8.287, 3.774], [10.504, 5.126, 8.183], [9.19, 0.172, 10.255], [2.279, 11.098, 4.079], [3.751, 8.094, 1.494], [10.227, 5.593, 11.067], [7.891, 5.128, 7.171], [6.222, 2.342, 1.115], [6.481, 4.289, 10.604], [5.642, 3.936, 3.336], [3.639, 4.639, 9.939], [8.135, 0.276, 5.911], [8.427, 9.892, 8.225], [1.901, 8.377, 10.833], [4.857, 7.675, 3.983], [9.995, 0.488, 1.554], [6.113, 8.234, 8.554], [10.845, 7.945, 3.827], [4.082, 1.893, 3.096], [4.822, 3.714, 6.394], [10.56, 10.58, 3.78], [10.757, 9.575, 11.402], [5.569, 0.034, 7.099], [7.567, 5.621, 4.373], [11.113, 7.648, 9.251], [0.525, 0.818, 11.103], [3.148, 6.3, 5.891], [0.953, 5.425, 4.636], [9.554, 9.247, 5.801], [5.988, 10.329, 4.658], [4.238, 1.942, 8.753], [0.838, 1.934, 8.421], [10.784, 3.916, 2.486], [3.086, 1.966, 11.306], [4.492, 9.558, 10.554], [6.608, 0.341, 9.748], [2.161, 7.835, 3.721], [0.669, 10.318, 9.083], [10.522, 0.24, 7.132], [6.149, 1.898, 4.89], [2.073, 0.007, 6.988], [7.112, 7.59, 6.388], [1.972, 4.072, 6.716], [1.266, 4.163, 0.103], [7.3, 9.244, 10.824], [2.647, 10.712, 0.944], [0.86, 2.271, 4.577], [9.7, 6.554, 5.7], [7.876, 4.608, 1.778], [8.048, 11.027, 2.959], [3.95, 4.212, 1.187], [5.777, 5.605, 8.374], [8.775, 2.835, 11.173], [0.558, 6.301, 1.916], [5.309, 6.896, 10.876], [1.56, 1.575, 2.26], [0.699, 9.412, 5.651], [10.263, 3.712, 5.9], [5.888, 6.487, 2.011], [7.089, 2.296, 8.147], [3.442, 9.157, 5.929], [3.248, 4.114, 4.311], [9.619, 1.661, 3.801], [6.026, 9.157, 2.128]], "Si": [[9.546, 0.214, 3.069], [2.379, 4.934, 5.396], [5.081, 7.85, 2.38], [10.799, 9.293, 4.729]], "Ti": [[10.756, 3.034, 4.087], [11.295, 4.903, 1.014]], "Zn": [[8.199, 1.998, 9.647], [3.238, 2.638, 7.297], [0.312, 3.284, 7.245], [6.415, 3.907, 7.309]]}}, "structure_relaxed_by_dft": {"cubic_cell_side_angstrom": 11.326, "positions_angstrom": {"Ge": [[3.435, 7.642, 4.931], [3.176, 9.131, 0.293], [2.895, 3.694, 11.179], [5.789, 8.442, 10.202], [6.734, 5.244, 2.914], [9.121, 10.556, 6.747], [2.321, 1.424, 3.855], [7.371, 3.537, 0.463], [9.432, 5.086, 6.617], [5.175, 5.369, 9.969], [8.123, 7.178, 5.038], [1.972, 0.88, 0.725], [6.336, 0.334, 5.547], [4.831, 2.979, 1.986], [10.47, 11.225, 0.001], [6.999, 6.832, 7.909], [4.572, 2.906, 4.835], [2.204, 10.237, 5.598], [7.844, 10.371, 9.669], [5.628, 1.108, 8.375], [0.784, 6.77, 3.518], [9.928, 6.213, 9.453], [6.975, 9.656, 3.316], [0.665, 0.279, 7.913], [0.41, 8.859, 10.042]], "O": [[3.315, 1.69, 5.385], [8.321, 6.82, 9.127], [7.972, 8.246, 3.671], [10.381, 5.018, 8.151], [9.164, 0.181, 10.142], [2.268, 10.985, 4.03], [3.674, 7.959, 1.493], [10.087, 5.537, 11.041], [7.778, 5.117, 7.132], [6.182, 2.35, 1.083], [6.454, 4.318, 10.499], [5.596, 3.935, 3.336], [3.581, 4.624, 9.855], [8.066, 0.27, 5.861], [8.468, 9.767, 8.161], [1.941, 8.325, 10.672], [4.869, 7.553, 3.947], [10.0, 0.55, 1.504], [6.084, 8.274, 8.513], [10.77, 7.877, 3.753], [4.05, 1.869, 3.073], [4.719, 3.679, 6.404], [10.499, 10.52, 3.71], [10.69, 9.475, 0.009], [5.494, 11.312, 7.038], [7.594, 5.613, 4.355], [11.069, 7.511, 9.179], [0.598, 0.788, 10.947], [3.144, 6.23, 5.887], [0.927, 5.392, 4.623], [9.47, 9.179, 5.702], [5.917, 10.284, 4.544], [4.157, 1.875, 8.73], [0.959, 1.94, 8.33], [10.7, 3.917, 2.51], [3.153, 1.948, 11.29], [4.505, 9.568, 10.567], [6.568, 0.265, 9.666], [2.167, 7.798, 3.723], [0.494, 10.219, 8.962], [10.464, 0.314, 7.02], [6.108, 1.91, 4.872], [2.118, 11.276, 6.991], [7.043, 7.606, 6.323], [1.907, 4.037, 6.707], [1.21, 4.048, 0.076], [7.335, 9.147, 10.798], [2.592, 10.6, 1.017], [0.831, 2.219, 4.563], [9.656, 6.562, 5.724], [7.88, 4.569, 1.78], [7.997, 10.957, 2.814], [3.909, 4.237, 1.194], [5.667, 5.646, 8.296], [8.748, 2.837, 11.053], [0.633, 6.252, 1.856], [5.222, 6.897, 10.816], [1.519, 1.588, 2.238], [0.687, 9.348, 5.623], [10.147, 3.665, 5.884], [5.889, 6.412, 1.953], [6.997, 2.263, 8.091], [3.467, 9.072, 5.916], [3.182, 4.056, 4.287], [9.509, 1.661, 3.762], [5.933, 9.08, 2.039]], "Si": [[9.486, 0.235, 2.993], [2.338, 4.885, 5.396], [5.039, 7.743, 2.334], [10.738, 9.23, 4.651]], "Ti": [[10.657, 3.004, 4.095], [11.21, 4.846, 1.024]], "Zn": [[8.133, 1.96, 9.561], [3.069, 2.482, 7.279], [0.238, 3.384, 7.355], [6.305, 3.9, 7.312]]}}, "run_times": ["melt and quench on the learned potential PET-MAD-S 1.6 (with VASP's single points, to correct its pressure), 6 runs (98 to 101 atoms): 6,044 to 10,186 s each on 4 vCPUs (AMD EPYC).", "r²SCAN+rVV10 relaxation in VASP, 6 runs (98 to 101 atoms): 1,081 to 2,804 s each on 16 vCPUs (AMD EPYC, Intel Xeon).", "r²SCAN response to a field in VASP, 4 runs (98 to 101 atoms): 2,282 to 3,815 s each on 16 vCPUs (AMD EPYC, Intel Xeon).", "r²SCAN response to a field in VASP (again, by damped steps, as the Born charges had missed their sum rule), 2 runs (98 to 99 atoms): 1,958 to 4,912 s each on 16 vCPUs (AMD EPYC, Intel Xeon).", "r²SCAN+rVV10 force constants in VASP, 4 runs (98 to 101 atoms): 957 to 1,705 s each on 16 vCPUs (AMD EPYC, Intel Xeon).", "r²SCAN+rVV10 elastic constants in VASP, 6 runs (98 to 101 atoms): 1,988 to 3,725 s each on 16 vCPUs (AMD EPYC, Intel Xeon).", "HSE06 levels in VASP, 4 runs (98 to 101 atoms): 295 to 462 s each on 16 vCPUs (AMD EPYC).", "r²SCAN optical spectrum in VASP, 4 runs (98 to 101 atoms): 632 to 1,523 s each on 16 vCPUs (AMD EPYC, Intel Xeon)."]}